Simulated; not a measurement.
{"formula": "MgZn4Ga2", "space_group": "P-1", "property": "plasma frequency and Fermi velocity", "method": {"name": "r²SCAN", "program": "The DFT code and BoltzTraP2 26.3.1", "known_error": "In our tests on 28 metals, its plasma frequencies missed the measured ones by 13% in the median and were mostly too high, most of all in the magnets Fe and FeSn, at 1.7 and 2.6 times the measured."}, "notes": ["BoltzTraP2 interpolated the bands from 2642 irreducible k-points. The sums over the Fermi surface are at 300 K, without spin–orbit coupling. The plasma frequency is Drude's, unscreened. All electrons are taken to have one mean free path λ, which isn't calculated. Correlations that make electrons heavier are left out."], "values": {"plasma_frequency_eV": 6.92, "rms_fermi_velocity_1e5_m_per_s": 11.2, "resistivity_times_mean_free_path_1e-16_ohm_m2": 12.1, "lowest_plasma_frequency_eV": 5.5, "highest_plasma_frequency_eV": 8.24, "resistivity_times_mean_free_path_along_best_axis_1e-16_ohm_m2": 9.22, "resistivity_times_mean_free_path_along_worst_axis_1e-16_ohm_m2": 17.4}, "structure": {"cell": {"a": 3.871, "b": 4.564, "c": 7.132, "alpha": 90.21, "beta": 90.93, "gamma": 65.82}, "sites": [["Mg", "1a", 0, 0, 0], ["Zn", "2i", 0.1415, 0.7136, 0.4378], ["Zn", "2i", 0.4264, 0.1367, 0.3129], ["Ga", "2i", 0.295, 0.4363, 0.816]], "relaxed_in": "r²SCAN", "starting_structure": "a calculated one from the Alexandria database"}, "ground_state": {"method": "r²SCAN", "program": "dft", "energy_above_hull_meV_per_atom": 73, "magnetic_order": "none"}, "notes_on_the_results": {"notes": ["The plasma frequency is 8.24 eV at 3° from a, 6.76 at 12° from [01−1] and 5.50 at 25° from the normal to the ac plane, with a root mean square of 6.92. On their own k-mesh, these sums have 0.24 states per eV and atom at the Fermi level.", "The resistivity times λ is 9.22 × 10⁻¹⁶ Ω m² at 4° from a, 12.3 at 10° from [01−1] and 17.4 at 30° from the normal to the ac plane, with a harmonic mean of 12.1."]}, "run_times": {"this_property": ["r²SCAN single point with band energies, 6 runs (7 atoms, 420 k-points): from 10 s (bands at 320 k-points) to 17 s (bands at 1,321 k-points) on 16 vCPUs (AMD EPYC), summing to 80 s.", "BoltzTraP2, band interpolation and Boltzmann transport, 3 runs (7 atoms, 6 bands): from 17 s (364 irreducible k-points) to 43 s (2,642 irreducible k-points) on 4 vCPUs (AMD EPYC), summing to 78 s.", "Together these used 27 vCPU-minutes."]}}